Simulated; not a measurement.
{"formula": "LiPd5Tl2", "space_group": "I4/mmm", "property": "electric field gradients and quadrupole couplings", "method": {"name": "r²SCAN", "program": "our DFT code", "known_error": "In our tests on 74 crystals, 83 quadrupole couplings of various elements lay typically 10% from the measured ones, and within 25% four times in five, though small ones can be far off."}, "notes": ["The gradients are for atoms at rest. Vzz is the tensor's principal value of largest size. A coupling is the size of eQVzz/h, for the isotope's tabulated quadrupole moment Q (Stone, IAEA, INDC(NDS)-0833, 2021). A site's number counts its element's sites in the structure's order.", "Spin–orbit coupling is left out, which can move the gradients at and beside Tl. In our tests it moved some heavy elements' by next to nothing, and Bi's in Bi₂Se₃ by over half.", "We haven't compared a gradient at Tl with measurement, so the known error doesn't cover it."], "caution": "Some of these results are doubtful; see the notes after them.", "structure": {"cell": {"a": 5.851, "c": 7.671}, "sites": [["Li", "2a", 0, 0, 0], ["Pd", "2b", 0, 0, 0.5], ["Pd", "8f", 0.25, 0.25, 0.25], ["Tl", "4c", 0, 0.5, 0]], "relaxed_in": "r²SCAN", "starting_structure": "a calculated one from the Alexandria database"}, "values": {"sites": {"Li": {"Vzz_1e21_V_per_m2": -0.13, "asymmetry": 0.0, "Vzz_axis": "along c", "isotope": "7Li", "quadrupole_coupling_size_MHz": 0.121, "highest_NQR_line_MHz": 0.061}, "Pd1": {"Vzz_1e21_V_per_m2": -4.06, "asymmetry": 0.0, "isotope": "105Pd", "quadrupole_coupling_size_MHz": 64.9, "highest_NQR_line_MHz": 19.5}, "Pd2": {"Vzz_1e21_V_per_m2": -6.15, "asymmetry": 0.87, "isotope": "105Pd", "quadrupole_coupling_size_MHz": 98.2, "highest_NQR_line_MHz": 26.5}, "Tl": {"Vzz_1e21_V_per_m2": 8.67, "asymmetry": 0.1}}}, "ground_state": {"method": "r²SCAN", "program": "our DFT code", "energy_above_hull_meV_per_atom": 12, "magnetic_order": "none"}, "notes_on_the_results": {"notes": ["The gradient at Pd1 and Pd2 is what is left of large parts that cancel. In our repeats of gradients over 0.3 × 10²¹ V/m² that passed our other checks, our DFT code's and VASP's sizes differed by over a quarter at 3 of 36 sites of Pd and 12 of 55 of Pt.", "At Pd1, Pd2 and Tl, a coarser mesh of k-points may change the gradient by up to a quarter, or by 0.04 × 10²¹ V/m² where it is small.", "Where the asymmetry is near 1, Vzz's sign and axis say little."]}, "run_times": {"this_property": ["Our DFT code, r²SCAN single point with electric field gradients (8 atoms, 15×15×15 k-mesh): 20 s on 16 vCPUs (Intel Xeon).", "Our DFT code, r²SCAN single point with electric field gradients (8 atoms, 11×11×11 k-mesh): 25 s on 4 vCPUs (Intel Xeon).", "Together these used 7.0 vCPU-minutes."]}}